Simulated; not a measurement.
{"series": "On amorphous ZrF₄, one Zr atom takes one acac after another", "what_changes": "their number", "about": "These values are gathered from the members' own records, and the series may have further members that aren't given here. A pair of members is compared in the methods that have both. The methods disagree on it if two put it in opposite orders, each by more than any stated margin, and it's otherwise too close to tell if one is within that margin. Signs are counted likewise. A percentage is null where the mean size is within the margin. Agreement between methods doesn't show that they're right.", "quantities": [{"quantity": "the energy to take up the last ligand from its acid, in eV", "methods_and_checks": ["A model of a step in thermal atomic layer etching. Materials and reagents are varied systematically, so this pair needn't be a known or workable etch. Each value is the energy of its equation's right side less the left, so a large positive one is a very unfavourable step. What isn't in square brackets is a gas. Each gas is the one written molecule, though some would condense or form dimers, as those of Al and Ga do strongly. Plane-wave PAW DFT, with no zero-point terms. Learned potentials proposed the structures, r²SCAN+rVV10 converged them, and any other method is a single point on those. RPBE has no dispersion term, so can put a state that dispersion binds, as it does a large adsorbed molecule, far too high. This sort missed our check against the temperatures at which chlorosilanes and TiCl₄ begin to etch fluoride powders, which tests only an order. Over 17 cases, the energy of an atom's whole removal from one flat face in r²SCAN+rVV10 put 28 of 38 like pairs (74%) in the measured order, where the mark was 75% and chance gives 50%. Those cases rest on seven slabs, and no other ligand or sort of surface was tested. With two or more ligands on the atom, one search alone can miss a far lower form. "], "members": [{"member": "1", "note": "[surface] + Hacac → [Zr with 1 acac] + HF. acac is acetylacetonate. Its own record lists a doubt.", "r²SCAN+rVV10": -0.72, "HSE06-D3(BJ)": -0.71, "RPBE": 0.31, "ωB97M-V": -0.81}, {"member": "2", "note": "[Zr with 1 acac] + Hacac → [Zr with 2 acac] + HF. acac is acetylacetonate. Its own record lists a doubt.", "r²SCAN+rVV10": -0.54, "HSE06-D3(BJ)": -0.5, "rev-vdW-DF2": -0.3, "RPBE": 1.06, "ωB97M-V": -0.63}, {"member": "3", "note": "[Zr with 2 acac] + Hacac → [Zr with 3 acac] + HF. With 3 acac, the Zr atom has moved 2.7 Å from its site. With 3 acac, a ligand is mainly bonded to a neighbouring Zr atom. acac is acetylacetonate. Its own record lists a doubt.", "r²SCAN+rVV10": 0.41, "HSE06-D3(BJ)": 0.26, "rev-vdW-DF2": 0.31, "RPBE": 0.75, "ωB97M-V": 0.27}, {"member": "4", "note": "No reliable value was found."}]}, {"quantity": "the energy for the atom to leave with its ligands, in eV", "methods_and_checks": ["A model of a step in thermal atomic layer etching. Materials and reagents are varied systematically, so this pair needn't be a known or workable etch. Each value is the energy of its equation's right side less the left, so a large positive one is a very unfavourable step. What isn't in square brackets is a gas. Each gas is the one written molecule, though some would condense or form dimers, as those of Al and Ga do strongly. Plane-wave PAW DFT, with no zero-point terms. Learned potentials proposed the structures, r²SCAN+rVV10 converged them, and any other method is a single point on those. RPBE has no dispersion term, so can put a state that dispersion binds, as it does a large adsorbed molecule, far too high. This sort missed our check against the temperatures at which chlorosilanes and TiCl₄ begin to etch fluoride powders, which tests only an order. Over 17 cases, the energy of an atom's whole removal from one flat face in r²SCAN+rVV10 put 28 of 38 like pairs (74%) in the measured order, where the mark was 75% and chance gives 50%. Those cases rest on seven slabs, and no other ligand or sort of surface was tested. With two or more ligands on the atom, one search alone can miss a far lower form. "], "members": [{"member": "1", "note": "[Zr with 1 acac] → [vacancy] + ZrF₃(acac). Its own record lists a doubt.", "r²SCAN+rVV10": 3.47, "HSE06-D3(BJ)": 3.21, "rev-vdW-DF2": 2.78, "ωB97M-V": 3.49}, {"member": "2", "note": "[Zr with 2 acac] → [vacancy] + ZrF₂(acac)₂. Its own record lists a doubt.", "r²SCAN+rVV10": 3.8, "HSE06-D3(BJ)": 3.52, "rev-vdW-DF2": 2.96, "ωB97M-V": 3.81}, {"member": "3", "note": "[Zr with 3 acac] → [vacancy] + ZrF(acac)₃. With 3 acac, the Zr atom has moved 2.7 Å from its site. With 3 acac, a ligand is mainly bonded to a neighbouring Zr atom. Its own record lists a doubt.", "r²SCAN+rVV10": 3.62, "HSE06-D3(BJ)": 3.54, "rev-vdW-DF2": 2.99, "ωB97M-V": 3.73}, {"member": "4", "note": "No reliable value was found."}]}, {"quantity": "the energy of the whole removal from this site, in eV", "methods_and_checks": ["A model of a step in thermal atomic layer etching. Materials and reagents are varied systematically, so this pair needn't be a known or workable etch. Each value is the energy of its equation's right side less the left, so a large positive one is a very unfavourable step. What isn't in square brackets is a gas. Each gas is the one written molecule, though some would condense or form dimers, as those of Al and Ga do strongly. Plane-wave PAW DFT, with no zero-point terms. Learned potentials proposed the structures, r²SCAN+rVV10 converged them, and any other method is a single point on those. RPBE has no dispersion term, so can put a state that dispersion binds, as it does a large adsorbed molecule, far too high. This sort missed our check against the temperatures at which chlorosilanes and TiCl₄ begin to etch fluoride powders, which tests only an order. Over 17 cases, the energy of an atom's whole removal from one flat face in r²SCAN+rVV10 put 28 of 38 like pairs (74%) in the measured order, where the mark was 75% and chance gives 50%. Those cases rest on seven slabs, and no other ligand or sort of surface was tested. With two or more ligands on the atom, one search alone can miss a far lower form. "], "members": [{"member": "1", "note": "[surface] + Hacac → [vacancy] + ZrF₃(acac) + HF. Its own record lists a doubt.", "r²SCAN+rVV10": 2.74, "HSE06-D3(BJ)": 2.5, "rev-vdW-DF2": 2.27, "ωB97M-V": 2.67}, {"member": "2", "note": "[surface] + 2 Hacac → [vacancy] + ZrF₂(acac)₂ + 2 HF. Its own record lists a doubt.", "r²SCAN+rVV10": 2.54, "HSE06-D3(BJ)": 2.31, "rev-vdW-DF2": 2.15, "ωB97M-V": 2.37}, {"member": "3", "note": "[surface] + 3 Hacac → [vacancy] + ZrF(acac)₃ + 3 HF. Its own record lists a doubt.", "r²SCAN+rVV10": 2.77, "HSE06-D3(BJ)": 2.59, "rev-vdW-DF2": 2.49, "ωB97M-V": 2.56}, {"member": "4", "note": "[surface] + 4 Hacac → [vacancy] + Zr(acac)₄ + 4 HF. Its own record lists a doubt.", "r²SCAN+rVV10": 3.04, "HSE06-D3(BJ)": 2.91, "rev-vdW-DF2": 2.83, "ωB97M-V": 2.71}]}, {"quantity": "the energy to take up the last ligand from another reagent, in eV", "methods_and_checks": ["A model of a step in thermal atomic layer etching. Materials and reagents are varied systematically, so this pair needn't be a known or workable etch. Each value is the energy of its equation's right side less the left, so a large positive one is a very unfavourable step. What isn't in square brackets is a gas. Each gas is the one written molecule, though some would condense or form dimers, as those of Al and Ga do strongly. Plane-wave PAW DFT, with no zero-point terms. Learned potentials proposed the structures, r²SCAN+rVV10 converged them, and any other method is a single point on those. RPBE has no dispersion term, so can put a state that dispersion binds, as it does a large adsorbed molecule, far too high. This sort missed our check against the temperatures at which chlorosilanes and TiCl₄ begin to etch fluoride powders, which tests only an order. Over 17 cases, the energy of an atom's whole removal from one flat face in r²SCAN+rVV10 put 28 of 38 like pairs (74%) in the measured order, where the mark was 75% and chance gives 50%. Those cases rest on seven slabs, and no other ligand or sort of surface was tested. With two or more ligands on the atom, one search alone can miss a far lower form. "], "members": [{"member": "1", "note": "[surface] + Sn(acac)₂ → [Zr with 1 acac] + SnF(acac). Its own record lists a doubt.", "r²SCAN+rVV10": -0.95, "HSE06-D3(BJ)": -0.94, "rev-vdW-DF2": -0.77, "RPBE": -0.26, "ωB97M-V": -0.96}, {"member": "2", "note": "[Zr with 1 acac] + Sn(acac)₂ → [Zr with 2 acac] + SnF(acac). Its own record lists a doubt.", "r²SCAN+rVV10": -0.76, "HSE06-D3(BJ)": -0.73, "rev-vdW-DF2": -0.57, "RPBE": 0.49, "ωB97M-V": -0.78}, {"member": "3", "note": "[Zr with 2 acac] + Sn(acac)₂ → [Zr with 3 acac] + SnF(acac). With 3 acac, the Zr atom has moved 2.7 Å from its site. With 3 acac, a ligand is mainly bonded to a neighbouring Zr atom. Its own record lists a doubt.", "r²SCAN+rVV10": 0.19, "HSE06-D3(BJ)": 0.03, "rev-vdW-DF2": 0.05, "RPBE": 0.18, "ωB97M-V": 0.12}, {"member": "4", "note": "No reliable value was found."}], "agreement": {"margin": 0.03, "all methods but RPBE": {"on_each_member's_sign": {"agree": 2, "disagree": 0, "too_close_to_tell": 1}, "on_each_pair's_order": {"agree": 3, "disagree": 0}}, "all methods": {"on_each_member's_sign": {"agree": 1, "disagree": 1, "too_close_to_tell": 1}, "on_each_pair's_order": {"agree": 2, "disagree": 1}}, "HSE06-D3(BJ) against r²SCAN+rVV10": {"on_each_member's_sign": {"agree": 2, "disagree": 0, "too_close_to_tell": 1}, "on_each_pair's_order": {"agree": 3, "disagree": 0}, "mean_difference": -0.04, "mean_absolute_difference_as_percent_of_the_mean_size": 10.5, "mean_absolute_difference_in_changes_between_members_as_percent_of_their_mean_size": 16.7}, "rev-vdW-DF2 against r²SCAN+rVV10": {"on_each_member's_sign": {"agree": 3, "disagree": 0}, "on_each_pair's_order": {"agree": 3, "disagree": 0}, "mean_difference": 0.0767, "mean_absolute_difference_as_percent_of_the_mean_size": 26.8, "mean_absolute_difference_in_changes_between_members_as_percent_of_their_mean_size": 28.9}, "ωB97M-V against r²SCAN+rVV10": {"on_each_member's_sign": {"agree": 3, "disagree": 0}, "on_each_pair's_order": {"agree": 3, "disagree": 0}, "mean_difference": -0.0333, "mean_absolute_difference_as_percent_of_the_mean_size": 5.3, "mean_absolute_difference_in_changes_between_members_as_percent_of_their_mean_size": 5.3}, "RPBE against r²SCAN+rVV10": {"on_each_member's_sign": {"agree": 2, "disagree": 1}, "on_each_pair's_order": {"agree": 2, "disagree": 1}, "mean_difference": 0.643, "mean_absolute_difference_as_percent_of_the_mean_size": 102.6, "mean_absolute_difference_in_changes_between_members_as_percent_of_their_mean_size": 110.5}}}, {"quantity": "the energy of the whole removal from this site by that reagent, in eV", "methods_and_checks": ["A model of a step in thermal atomic layer etching. Materials and reagents are varied systematically, so this pair needn't be a known or workable etch. Each value is the energy of its equation's right side less the left, so a large positive one is a very unfavourable step. What isn't in square brackets is a gas. Each gas is the one written molecule, though some would condense or form dimers, as those of Al and Ga do strongly. Plane-wave PAW DFT, with no zero-point terms. Learned potentials proposed the structures, r²SCAN+rVV10 converged them, and any other method is a single point on those. RPBE has no dispersion term, so can put a state that dispersion binds, as it does a large adsorbed molecule, far too high. This sort missed our check against the temperatures at which chlorosilanes and TiCl₄ begin to etch fluoride powders, which tests only an order. Over 17 cases, the energy of an atom's whole removal from one flat face in r²SCAN+rVV10 put 28 of 38 like pairs (74%) in the measured order, where the mark was 75% and chance gives 50%. Those cases rest on seven slabs, and no other ligand or sort of surface was tested. With two or more ligands on the atom, one search alone can miss a far lower form. "], "members": [{"member": "1", "note": "[surface] + Sn(acac)₂ → [vacancy] + ZrF₃(acac) + SnF(acac). Its own record lists a doubt.", "r²SCAN+rVV10": 2.52, "HSE06-D3(BJ)": 2.27, "rev-vdW-DF2": 2.01, "ωB97M-V": 2.53}, {"member": "2", "note": "[surface] + 2 Sn(acac)₂ → [vacancy] + ZrF₂(acac)₂ + 2 SnF(acac). Its own record lists a doubt.", "r²SCAN+rVV10": 2.08, "HSE06-D3(BJ)": 1.85, "rev-vdW-DF2": 1.63, "ωB97M-V": 2.08}, {"member": "3", "note": "[surface] + 3 Sn(acac)₂ → [vacancy] + ZrF(acac)₃ + 3 SnF(acac). Its own record lists a doubt.", "r²SCAN+rVV10": 2.09, "HSE06-D3(BJ)": 1.91, "rev-vdW-DF2": 1.7, "RPBE": 0.7, "ωB97M-V": 2.12}, {"member": "4", "note": "[surface] + 4 Sn(acac)₂ → [vacancy] + Zr(acac)₄ + 4 SnF(acac). Its own record lists a doubt.", "r²SCAN+rVV10": 2.13, "HSE06-D3(BJ)": 1.99, "rev-vdW-DF2": 1.78, "ωB97M-V": 2.12}]}]}